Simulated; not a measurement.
{"formula": "Mg2Ge", "space_group": "Fm-3m", "property": "surface energy and band edges", "of": {"face": "(1 1 0)", "termination": "half a plane of Mg2Ge, with Mg2Ge at 2.25 Å beneath it as cut"}, "method": {"name": "r²SCAN on a slab, with HSE06 for the band edges that are marked so", "program": "dft", "known_error": "In our tests on ten faces, ionisation energies were on average 0.4 eV off in HSE06 and 0.8 in r²SCAN, and up to 1.1 and 1.7 too low (MgO), and seven faces' affinities 0.3 and 0.4 eV off on average, and up to 0.9 and 1.2; the surface energy is untested."}, "notes": ["The cut leaves half of one plane on each side, and a face that ends in a whole plane can have very different values.", "The cut breaks 17.4 Mg–Mg (3.18 Å) and 14.0 Mg–Ge (2.76 Å) bonds per nm², for the two new faces together.", "The Mg–Mg pairs were taken for bonds by their distances alone. Here those atoms are at most weakly bonded to each other, so those pairs are better read as contacts.", "The slab is bare and stoichiometric. A learned potential (PET-OMat) chose its cut and starting positions, from which r²SCAN relaxed it, with its middle held. A reconstruction may have been missed."], "caution": "The crystal's structure or ground state is in some doubt; see the notes after the results.", "values": {"surface_energy_J_per_m2": 0.84, "ionisation_energy_eV": 3.79, "electron_affinity_eV": 3.36, "ionisation_energy_hse06_eV": 3.87, "electron_affinity_hse06_eV": 3.36, "gap_at_face_eV": 0.44, "tensile_surface_stress_averaged_over_directions_N_per_m": 0.4, "outer_atoms_move_out_from_slab_middle_A": {"Mg": -0.12, "Ge": 0.04}}, "structure": {"cell": {"a": 6.367}, "sites": [["Mg", "8c", 0.25, 0.25, 0.25], ["Ge", "4a", 0, 0, 0]], "relaxed_in": "r²SCAN", "starting_structure": "a measured one from the Crystallography Open Database", "slab": {"atoms": 60, "thickness_A": 22.5, "surface_cell": {"a": 4.5, "b": 12.73, "gamma": 90.0}}}, "ground_state": {"method": "r²SCAN", "program": "dft", "energy_above_hull_meV_per_atom": 0, "magnetic_order": "none"}, "notes_on_the_results": {"notes": ["Another cut of this face gives 0.88 J/m².", "The remaining notes are on the crystal's structure and ground state.", "In r²SCAN, a gap as narrow as this crystal's is often half the real one, or less."]}, "run_times": {"this_property": ["The learned potential PET-OMat, first guess at the structure, which DFT may not use (3 atoms): 14 s on 4 vCPUs (AMD EPYC).", "The learned potential PET-OMat, screening and relaxations of candidate slabs, 3 runs (at most 128 atoms): from 31 s (1 face) to 71 s (8 faces) on 16 vCPUs, summing to 2.3 min.", "r²SCAN relaxation in a fixed cell (12 atoms, 25 k-points, cell with vacuum, 3 steps): 20 s on 4 vCPUs (AMD EPYC).", "r²SCAN relaxation in a fixed cell, 7 runs (cell with vacuum): from 20 s (18 atoms, 25 k-points, 4 steps) to 4.6 min (60 atoms, 10 k-points, 3 steps) on 16 vCPUs, summing to 10 min.", "r²SCAN single point, 9 runs: from 3 s (3 atoms, 490 k-points) to 36 s (21 atoms, 35 k-points, cell with vacuum) on 4 vCPUs (AMD EPYC), summing to 2.0 min.", "r²SCAN single point, 7 runs (cell with vacuum): from 12 s (30 atoms, 8 k-points) to 2.0 min (60 atoms, 21 k-points) on 16 vCPUs, summing to 5.4 min.", "r²SCAN single point with band energies, 4 runs (cell with vacuum): from 8 s (18 atoms, 49 k-points, bands at 12 k-points) to 3.5 min (60 atoms, 21 k-points, bands at 18 k-points) on 16 vCPUs, summing to 5.1 min.", "r²SCAN single point with band energies, 2 runs (3 atoms, bands at 1 k-point): 2 s (6×6×6 k-mesh) and 2 s (7×7×7 k-mesh) on 4 vCPUs (AMD EPYC).", "HSE06 single point with band energies (3 atoms, 6×6×6 k-mesh, bands at 1 k-point): 8 s on 16 vCPUs (Intel Xeon).", "HSE06 single point, 4 runs (cell with vacuum): from 21 s (12 atoms, 16 k-points) to 42 min (42 atoms, 8 k-points) on 16 vCPUs, summing to 67 min.", "Together these used 24 vCPU-hours.", "These runs were for 4 cuts of its faces together."]}}